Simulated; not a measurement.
{"material": "amorphous SiO₂/largely crystalline HfO₂ with an oxide layer of 50% Sm and 50% Sr", "family": "dipole layers between amorphous silica and largely crystalline hafnia", "design": {"dopant": "Sm", "codopant": "Sr", "share": 50}, "added_cations_1e14_per_cm2": {"Sm": 3.63, "Sr": 3.63}, "method": "Learned potentials made this structure. NEP89 quenched the two films, and PET-MAD relaxed them, and then, with every mass set to 25 u, melted the middle of the stack at 5000 K, held it at 3200 K for 4.5 ps, cooled it to 1400 K in 9 ps and then to 100 K, and relaxed it. r²SCAN in our DFT code at 500 eV (PAW, Γ point, dipole correction) then relaxed it for up to 12 steps, towards 0.12 eV/Å. Atoms tagged 0 stayed where the potentials put them, and those tagged 2 moved as one body. The undoped stacks' and crystalline oxides' values were calculated beforehand in our DFT code, with the same PAW files. A threshold shift is the vacuum step of a blank, which is the same stack with a layer of HfO₂, less this stack's. The learned potential is poor for open 4f shells, so it melted Y in place of Sm, and only the DFT relaxation tells the two apart. There Sm is trivalent, with its 4f electrons held in the core, so their levels are left out of the gap.", "check_against_measurements": "This method missed its check: for six elements, differences between mean shifts were 0.32 V off, where 0.25 was allowed and predicting no change gives 0.44. That supports a large change's direction, and not its size. The other quantities are unchecked. No measured shift was compared for Sm. Measured with Sr alone, in other stacks: the most negative of five caps of unknown dose (Kirsch et al., Applied Physics Letters, 2008), whose shifts were 0.25 to 0.6 V in size (Sivasubramani et al., VLSI Symposium 2007).", "limits": "There is no silicon channel, gate metal or fixed charge, and the layer was put at the interface by hand. The potentials have no explicit long-range electrostatics. PET-MAD's energies favour large dipoles more than r²SCAN's do, so it probably exaggerates differences between layers. The slab's free faces can set its gap. The melt's height is fixed by an assumed volume for each oxide, which the added thickness mostly repeats.", "note": "This is one small glass. Its step scatters from glass to glass by 0.6 to 1.2 V, depending on the layer, so only the mean of many is a prediction. A state's shares are as our DFT code divides it among the atoms, and another division would give other shares.", "caution": "Some of these results are doubtful; see the notes after them.", "zero_of_the_shifts": "The blank only adds HfO₂ to HfO₂, which should shift nothing, yet its vacuum step lies 0.26 ± 0.05 V from that of the stack with no layer, for an unknown cause. So the zero of these shifts is unsure by about that much, and those from the blank were mostly more negative than the measured ones.", "threshold_shift_of_all_cells_V": {"mean": -0.923, "standard_error": 0.067, "cells": 128, "mean_from_the_stack_with_no_layer": -0.659}, "r2SCAN": {"vacuum_step_hafnia_less_silica_eV": -0.586, "slab_gap_eV": 4.176, "highest_filled_state_shares": {"Si": 0.0, "O": 0.94, "Hf": 0.02, "Sr": 0.01, "Sm": 0.03}, "lowest_empty_state_shares": {"Si": 0.0, "O": 0.4, "Hf": 0.6, "Sr": 0.0, "Sm": 0.0}, "threshold_shift_V": -1.019, "largest_force_left_eV_per_angstrom": 0.06, "dopants": {"Sm": {"effective_coordination_number": 5.75, "oxygen_bond_angstrom": 2.358, "share_of_its_oxygens_on_Si": 0.65, "share_of_its_oxygens_on_Hf": 0.5}, "Sr": {"effective_coordination_number": 4.92, "oxygen_bond_angstrom": 2.521, "share_of_its_oxygens_on_Si": 0.5, "share_of_its_oxygens_on_Hf": 0.5}}, "Si_O_Si_bridges": 40, "oxygens_on_one_Si": 16, "O_O_bonds": 0}, "structure_from_the_learned_potentials": {"cell_angstrom": [10.5, 10.5, 29.0], "elements": "Si Si O O Si O O Si O Si Si Si O O O O Si Si O O O O Si O O O O O Si O Si O O O O O Si O Si O Si O O O O O O O O O Si O Si Si Si Si O Si O O O O O Si Si O O O O O O Si O Hf O Hf O O O O O O O O O Hf O Hf Hf O O O O O O Hf Hf O Hf Hf O O O O O O Hf Hf O Hf Hf Hf O O Hf O Hf O O Hf O Hf O O Hf Hf O Hf O O O O O O Hf O O O O Hf O Hf O O Sr O O Sm O Sm O Sm Sr O O O O Sm Sr O Sr O", "tags": "011000010001101000101101010110100101011010111000000101110001111011010101222121111121211212211212111121122221112122212222222212112221112211221111111111111111111111", "positions_angstrom": [[4.136, 7.156, 6.203], [7.343, 2.741, 12.611], [0.041, 3.356, 14.537], [8.192, 3.64, 8.521], [0.783, 10.255, 5.855], [3.46, 0.611, 8.887], [5.888, 6.121, 8.421], [5.769, 6.216, 11.242], [10.328, 5.417, 7.8], [1.398, 2.364, 6.348], [1.23, 7.497, 5.774], [8.348, 7.64, 16.063], [9.729, 9.097, 13.826], [1.045, 3.868, 5.924], [3.195, 2.869, 10.402], [9.166, 0.664, 8.72], [3.33, 0.616, 7.279], [4.938, 7.411, 8.818], [5.865, 6.591, 12.796], [4.761, 0.127, 6.74], [6.179, 1.578, 12.289], [7.895, 8.929, 11.149], [5.347, 4.935, 7.399], [3.828, 0.554, 11.473], [4.253, 4.158, 8.308], [4.004, 1.546, 13.962], [7.31, 9.97, 6.956], [1.135, 6.498, 9.899], [8.512, 7.538, 10.589], [4.71, 5.647, 6.084], [8.79, 3.686, 10.04], [0.608, 2.029, 7.729], [0.932, 1.259, 5.219], [1.312, 0.913, 10.096], [3.703, 7.352, 7.762], [5.651, 2.344, 9.57], [5.804, 9.42, 7.024], [7.663, 3.415, 11.151], [0.52, 9.909, 14.417], [8.168, 1.87, 6.574], [0.074, 1.489, 9.18], [9.794, 10.191, 6.451], [0.51, 0.914, 13.759], [9.94, 2.553, 10.17], [5.112, 4.741, 10.844], [0.265, 6.257, 5.33], [1.03, 7.616, 7.403], [5.348, 8.243, 5.956], [2.071, 10.156, 6.873], [5.714, 8.797, 8.528], [7.937, 3.423, 6.948], [9.657, 4.974, 10.439], [8.584, 0.428, 7.198], [2.933, 1.253, 10.277], [4.644, 3.532, 9.8], [0.223, 5.948, 11.157], [6.418, 3.913, 6.771], [10.377, 4.962, 6.237], [2.784, 7.264, 5.346], [4.777, 7.304, 10.413], [1.042, 5.539, 12.438], [9.7, 7.139, 11.701], [8.717, 1.929, 12.955], [0.256, 6.779, 8.568], [4.824, 0.761, 12.836], [7.3, 6.444, 10.611], [2.973, 2.084, 6.65], [9.367, 7.53, 9.152], [0.846, 8.879, 5.004], [5.469, 9.848, 13.326], [8.918, 4.305, 5.993], [9.8, 1.987, 14.197], [3.438, 0.253, 23.932], [10.058, 7.25, 22.469], [5.924, 2.001, 22.169], [8.552, 5.244, 19.876], [5.922, 5.5, 22.176], [1.823, 5.916, 17.89], [9.878, 3.728, 20.398], [6.705, 5.791, 19.299], [4.696, 6.974, 16.254], [0.472, 10.147, 16.037], [0.672, 8.999, 22.176], [9.704, 0.195, 20.433], [0.67, 5.501, 22.182], [0.211, 7.12, 18.3], [10.023, 1.774, 18.067], [2.145, 2.002, 23.561], [5.71, 0.094, 18.422], [8.686, 3.75, 23.937], [8.647, 2.006, 21.973], [9.471, 7.23, 20.18], [4.734, 0.176, 20.314], [3.4, 2.008, 21.977], [4.828, 2.081, 18.449], [10.057, 3.751, 22.466], [3.271, 2.115, 19.865], [2.271, 0.385, 19.571], [3.28, 5.395, 16.311], [9.031, 1.979, 19.739], [5.922, 9.0, 22.173], [4.269, 4.578, 14.731], [9.753, 8.996, 18.275], [3.398, 8.999, 21.98], [3.436, 3.75, 23.935], [8.644, 5.5, 21.98], [2.144, 5.499, 23.565], [3.151, 9.117, 19.888], [1.786, 7.566, 19.722], [8.542, 9.124, 19.836], [2.144, 8.999, 23.564], [9.309, 0.186, 16.946], [8.686, 0.253, 23.927], [8.685, 7.25, 23.939], [7.393, 8.999, 23.561], [6.715, 8.743, 19.081], [10.061, 0.251, 22.46], [6.245, 3.749, 23.986], [3.395, 5.5, 21.979], [7.395, 2.002, 23.557], [3.435, 7.25, 23.934], [4.81, 0.251, 22.462], [6.247, 0.252, 23.987], [0.995, 3.749, 23.993], [2.92, 5.652, 19.765], [7.393, 5.499, 23.564], [8.046, 7.051, 14.538], [5.807, 3.971, 18.702], [0.998, 0.252, 23.987], [0.995, 7.253, 23.996], [6.245, 7.251, 23.989], [8.945, 1.429, 15.464], [4.406, 7.25, 20.235], [4.289, 8.982, 18.187], [4.807, 3.75, 22.461], [8.647, 8.997, 21.978], [4.642, 3.775, 20.4], [9.66, 5.452, 18.284], [0.673, 2.002, 22.173], [4.808, 7.248, 22.463], [9.938, 7.244, 16.298], [5.582, 7.214, 18.215], [4.314, 5.465, 18.319], [2.177, 3.749, 19.649], [2.264, 3.722, 13.536], [1.745, 5.774, 15.163], [7.747, 0.518, 18.707], [7.572, 8.896, 13.399], [1.73, 8.844, 14.183], [4.738, 2.474, 15.901], [5.356, 0.378, 16.515], [6.228, 5.507, 14.803], [6.552, 0.325, 10.099], [6.054, 4.026, 16.734], [8.046, 9.245, 15.996], [2.906, 3.408, 16.619], [7.247, 6.918, 16.987], [0.351, 7.001, 14.116], [0.515, 3.736, 17.017], [6.889, 3.715, 13.767], [3.954, 9.202, 15.364], [7.573, 3.372, 19.414]]}, "structure_after_r2SCAN": {"cell_angstrom": [10.5, 10.5, 29.0], "elements": "Si Si O O Si O O Si O Si Si Si O O O O Si Si O O O O Si O O O O O Si O Si O O O O O Si O Si O Si O O O O O O O O O Si O Si Si Si Si O Si O O O O O Si Si O O O O O O Si O Hf O Hf O O O O O O O O O Hf O Hf Hf O O O O O O Hf Hf O Hf Hf O O O O O O Hf Hf O Hf Hf Hf O O Hf O Hf O O Hf O Hf O O Hf Hf O Hf O O O O O O Hf O O O O Hf O Hf O O Sr O O Sm O Sm O Sm Sr O O O O Sm Sr O Sr O", "tags": "011000010001101000101101010110100101011010111000000101110001111011010101222121111121211212211212111121122221112122212222222212112221112211221111111111111111111111", "positions_angstrom": [[4.136, 7.156, 6.203], [7.208, 2.586, 12.558], [-0.313, 3.252, 14.524], [8.192, 3.64, 8.521], [0.783, 10.255, 5.855], [3.46, 0.611, 8.887], [5.888, 6.121, 8.421], [5.731, 6.194, 11.224], [10.328, 5.417, 7.8], [1.398, 2.364, 6.348], [1.23, 7.497, 5.774], [8.112, 7.446, 16.026], [9.527, 9.072, 13.771], [1.045, 3.868, 5.924], [3.176, 2.836, 10.385], [9.166, 0.664, 8.72], [3.33, 0.616, 7.279], [4.938, 7.411, 8.818], [5.808, 6.599, 12.772], [4.761, 0.127, 6.74], [6.037, 1.438, 12.222], [7.827, 8.901, 11.049], [5.347, 4.935, 7.399], [3.716, 0.432, 11.397], [4.253, 4.158, 8.308], [3.77, 1.495, 13.789], [7.31, 9.97, 6.956], [1.111, 6.457, 9.897], [8.475, 7.514, 10.538], [4.71, 5.647, 6.084], [8.743, 3.645, 10.048], [0.608, 2.029, 7.729], [0.932, 1.259, 5.219], [1.276, 0.884, 10.071], [3.703, 7.352, 7.762], [5.627, 2.33, 9.537], [5.804, 9.42, 7.024], [7.607, 3.298, 11.129], [0.328, 9.818, 14.394], [8.168, 1.87, 6.574], [0.06, 1.493, 9.174], [9.794, 10.191, 6.451], [0.363, 0.851, 13.796], [9.938, 2.558, 10.17], [5.094, 4.717, 10.832], [0.265, 6.257, 5.33], [1.03, 7.616, 7.403], [5.348, 8.243, 5.956], [2.071, 10.156, 6.873], [5.714, 8.797, 8.528], [7.937, 3.423, 6.948], [9.556, 4.968, 10.404], [8.584, 0.428, 7.198], [2.886, 1.227, 10.252], [4.619, 3.509, 9.793], [0.166, 5.889, 11.117], [6.418, 3.913, 6.771], [10.377, 4.962, 6.237], [2.784, 7.264, 5.346], [4.745, 7.285, 10.402], [0.934, 5.396, 12.386], [9.659, 7.107, 11.651], [8.548, 1.717, 12.88], [0.256, 6.779, 8.568], [4.648, 0.658, 12.76], [7.266, 6.411, 10.605], [2.973, 2.084, 6.65], [9.354, 7.521, 9.117], [0.846, 8.879, 5.004], [5.218, 9.754, 13.319], [8.918, 4.305, 5.993], [9.559, 1.833, 14.176], [2.983, 0.001, 23.844], [9.603, 6.998, 22.38], [5.469, 1.749, 22.08], [8.173, 5.001, 19.789], [5.466, 5.248, 22.087], [1.478, 5.665, 17.841], [9.48, 3.484, 20.311], [6.336, 5.557, 19.204], [4.397, 6.764, 16.204], [0.239, 9.993, 16.026], [0.218, 8.747, 22.088], [9.305, -0.044, 20.352], [0.215, 5.25, 22.093], [-0.132, 6.877, 18.286], [9.65, 1.564, 18.015], [1.69, 1.75, 23.472], [5.343, -0.161, 18.356], [8.231, 3.498, 23.848], [8.192, 1.754, 21.884], [9.083, 6.987, 20.113], [4.319, -0.07, 20.233], [2.945, 1.756, 21.888], [4.459, 1.831, 18.373], [9.602, 3.499, 22.377], [2.87, 1.832, 19.764], [1.879, 0.119, 19.443], [2.978, 5.187, 16.237], [8.625, 1.739, 19.668], [5.468, 8.748, 22.085], [4.013, 4.422, 14.664], [9.414, 8.773, 18.228], [2.943, 8.747, 21.891], [2.981, 3.498, 23.846], [8.189, 5.248, 21.892], [1.689, 5.248, 23.477], [2.768, 8.857, 19.793], [1.42, 7.308, 19.687], [8.167, 8.889, 19.752], [1.688, 8.747, 23.475], [9.04, -0.032, 16.895], [8.231, 0.001, 23.838], [8.23, 6.999, 23.85], [6.938, 8.747, 23.473], [6.349, 8.504, 18.982], [9.606, -0.001, 22.371], [5.79, 3.497, 23.898], [2.94, 5.248, 21.89], [6.94, 1.75, 23.468], [2.98, 6.998, 23.845], [4.356, -0.001, 22.374], [5.792, 0.001, 23.898], [0.54, 3.497, 23.904], [2.562, 5.35, 19.68], [6.938, 5.247, 23.475], [7.974, 6.866, 14.478], [5.426, 3.73, 18.66], [0.543, -0.0, 23.898], [0.54, 7.001, 23.908], [5.79, 6.999, 23.9], [8.681, 1.202, 15.39], [4.03, 6.996, 20.146], [3.918, 8.732, 18.103], [4.352, 3.498, 22.373], [8.192, 8.745, 21.89], [4.181, 3.57, 20.307], [9.293, 5.22, 18.21], [0.218, 1.75, 22.085], [4.352, 6.996, 22.374], [9.691, 7.078, 16.314], [5.232, 6.979, 18.147], [3.96, 5.22, 18.228], [1.776, 3.454, 19.481], [1.963, 3.515, 13.558], [1.47, 5.6, 15.115], [7.374, 0.278, 18.638], [7.332, 8.762, 13.354], [1.527, 8.757, 14.137], [4.468, 2.243, 15.828], [5.062, 0.086, 16.451], [6.043, 5.34, 14.834], [6.593, 0.329, 10.051], [5.799, 3.813, 16.722], [7.782, 9.04, 15.931], [2.562, 3.197, 16.468], [6.95, 6.703, 16.861], [0.049, 6.87, 14.054], [0.206, 3.522, 17.022], [6.734, 3.534, 13.716], [3.701, 8.937, 15.264], [7.165, 3.134, 19.394]]}, "notes_on_the_results": {"known_limit": "Where our DFT code holds a lanthanide's 4f shell in the core, it uses pslibrary's PAW files with an added f projector. That projector was set by agreement with VASP, so a repeat in VASP isn't wholly independent. "}, "run_times": ["melt and quench of 2 cells with the learned potential PET-MAD, 64 runs (162 atoms): 2,085 to 5,682 s each on 4 vCPUs (AMD EPYC, Intel Xeon).", "r²SCAN relaxation in our DFT code, 128 runs (162 atoms): 158 to 825 s each on 16 vCPUs (AMD EPYC, Intel Xeon).", "HSE06 single point in our DFT code, 4 runs (162 atoms): 717 to 1,024 s each on 16 vCPUs (Intel Xeon)."]}